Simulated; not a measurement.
{"formula": "Y3CuO6", "space_group": "P-1", "property": "point defect", "of": {"defect": "O vacancy", "site": ["O", "2i", 0.4798, 0.7428, 0.9788]}, "method": {"name": "r²SCAN supercell at one k-point, searched from several starting structures in PBEsol, corrected for its size, and set against HSE06's band edges", "program": "VASP 6.6.1, with our DFT code for the band edges and the permittivity, and pydefect 0.10.1 for the correction", "known_error": "Seven anion vacancies' levels were 0.6 eV from measured ones on average; formation energies were 0.5 eV off for Schottky and Frenkel pairs, nearly all in halides, and a like calculation of neutral oxygen vacancies was 0.8 eV off."}, "notes": ["The remaining notes are on the crystal's structure and ground state.", "In our tests on oxides and fluorides of Cu or Ag that is beyond divalent, the gap in r²SCAN was typically 45 to 65% narrower than HSE06's, which may itself be too wide."], "caution": "Some of these results are doubtful; see the notes after them.", "values": {"host_band_gap_eV": 2.26, "stable_charges": [2, 1], "further_charges_may_be_stable": true, "transition_levels": [{"charges": "+2/+1", "above_valence_band_eV": null, "below_conduction_band_eV": null}], "formation_energy_with_fermi_level_at_valence_band_top_eV": {"+2": -1.05, "+1": null}, "formation_energy_with_fermi_level_in_mid_gap_eV": 1.21, "growth_for_these_energies": {"chemical_potentials_from_elements_at_0_K_eV": {"O": -0.02}, "in_equilibrium_with": ["the phases into which the crystal would decompose, in its place", "solid Y₂O₃ from the Materials Project", "solid Y₂O₂(O₂) (structure by analogy)"]}, "unpaired_electrons": {"+2": 0, "+1": 1}}, "structure": {"cell": {"a": 3.579, "b": 5.394, "c": 6.826, "alpha": 91.11, "beta": 102.29, "gamma": 91.53}, "sites": [["Y", "1a", 0, 0, 0], ["Y", "2i", 0.3908, 0.468, 0.73], ["Cu", "1b", 0, 0, 0.5], ["O", "2i", 0.1236, 0.8049, 0.302], ["O", "2i", 0.1499, 0.2904, 0.388], ["O", "2i", 0.4798, 0.7428, 0.9788]], "relaxed_in": "r²SCAN", "starting_structure": "a calculated one from the Open Quantum Materials Database"}, "ground_state": {"method": "r²SCAN", "program": "our DFT code", "energy_above_hull_meV_per_atom": 20, "magnetic_order": "none"}, "notes_on_the_results": {"notes": ["Charges from +2 to 0 were calculated, in a supercell of 60 atoms whose images lie 9.9 Å apart. There, at one mean-value k-point, away from Γ, VASP relaxed seven defect structures with PBEsol, and then, with r²SCAN, the best at each charge that the defect held. A relaxation stops, often at its first step in the second functional, once it is predicted to gain under 4 meV more in the first or 8 meV in the second, and that gain is counted. One that runs out of steps may have up to 50 meV left. The size correction (after Kumagai and Oba) uses a static permittivity of 12 to 21 by axis. Of three sites it is on the one that is lowest at a charge of +2, by 0.80 and 0.94 eV in PBEsol. Its other charges were started only there, and on another site its levels may differ.", "Aligned by the mean electrostatic potential, HSE06's valence-band top lies 0.73 eV below r²SCAN's, and its conduction-band bottom 0.46 eV above r²SCAN's, whose gap is 1.07 eV with the supercell's settings. Unless it is said below, a deep level stays put while those edges move, so its depth changes by that edge's shift.", "It isn't known whether the defect can turn negative.", "At a charge of +2, its 4 nearest Y (at first 2.20 to 2.28 Å away) move about 0.3 Å outwards, and its nearest O (at first 2.65 Å away) moves about 0.35 Å inwards. At a charge of +1 the defect has the localised electron. 41% of its orbital is on one Cu, with 40% in all on four O nearby. The Cu's 4 bonds to O, of 1.85 to 1.89 Å, lengthen by between 0.07 and 0.10 Å.", "By these energies the crystal can't form from O₂ at 1000 K and 1 bar (−1.10 eV for O), so, of the growths that its competing phases allow, the one that needs the least of that gas is taken, whether or not it is the best. These energies put the crystal 20 meV per atom above its competing phases of other formulas, which is within the functional's error, so it is taken as level with them, which narrows the chemical potentials' range or fixes them.", "The following capture's numbers are only for information, and aren't settled, since the energy of one of its two charges isn't. At a charge of +1 the defect can capture a hole from the valence-band top, which frees 1.33 eV. The atoms then move, by 1.2 amu^½ Å in mass-weighted distance, and give 0.56 eV to phonons, so the emission peaks at 0.77 eV. Of that relaxation, 0.22 eV is the correction for the cell's size, mostly for the ions' polarisation beyond it. The motion and its forces are only those within the cell. By the forces that set off that motion, the phonons' mean energy is 58 meV, and so the Huang–Rhys factor is 9.6. That makes the band 0.42 eV wide at half its height in the cold, and 0.47 eV at 300 K. The two states' parabolas cross 0.27 eV up, which is the classical barrier to capture without light. Any error in HSE06's gap passes into these energies.", "At a charge of +1 the electron is loosely trapped. In our tests such ones came out up to 1.1 eV deeper than in HSE06, so that charge's energy and levels aren't settled. Whether a charge more negative than +1 is stable isn't known, since that turns on an energy that this method can't give.", "These numbers aren't settled, and are only for information. With the Fermi level at the valence-band top, the formation energy came out at 0.27 eV at a charge of +1 and 2.42 eV or less at 0. A bound isn't a run's energy, but that of the next charge with a weakly bound carrier added. A localised carrier's energy is from an orbital of the distorted cell without it, and moves with its band edge from r²SCAN to HSE06. Counted from the valence-band top, the runs put the level (+2/+1) at 1.32 eV.", "With the Fermi level less than 0.53 eV above the valence-band top its energy is below zero, so it would form until it had pushed the Fermi level back."]}, "run_times": {"this_property": ["Our DFT code, r²SCAN single point (10 atoms, 84 k-points): 9 s on 4 vCPUs (AMD EPYC).", "Our DFT code, HSE06 single point with band energies (10 atoms, 128 k-points, bands at 1 k-point): 2.6 min on 16 vCPUs (AMD EPYC).", "Our DFT code, r²SCAN single point with band energies (10 atoms, 144 k-points, bands at 4 k-points): 10 s on 4 vCPUs (AMD EPYC).", "Our DFT code, r²SCAN DFPT Γ-point phonons, permittivity and Born charges with their ground state (10 atoms, 192 k-points, further k-points of its own for the field's response): 38 s on 16 vCPUs (Intel Xeon).", "pydefect, finite-size charge corrections, 16 runs: 2 to 4 s each on 4 vCPUs, summing to 43 s.", "Its runs, timed or not, include those on the perfect crystal, and any on an element, but not those behind its hull of competing phases."]}}